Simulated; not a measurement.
{"material": "R-3m HgIn(01-12) on I4/mcm Ta₅Si₃(110)", "family": "joints between two conductors", "design": {"substrate": "Ta5Si3", "film": "HgIn", "fit": 1}, "method": "One abrupt interface between two stoichiometric slabs in vacuum, at 0 K, with the film strained to the substrate. Indices are on the axes of each space group's standard setting. Each crystal was relaxed beforehand in r²SCAN+rVV10 in VASP. The learned potential PET-MAD ranked its faces and endings, and with D3 chose the arrangement, and but for magnetic metals and some other magnets set the film's thinning and inner displacements and each slab's far face, which DFT holds as they are. r²SCAN+rVV10 in our DFT code (PAW, 480 eV, dipole correction) relaxed up to 6 Å on each side of the interface, and the same atoms of each slab alone, for up to three pairs of endings. The values are those of the pair with the highest work of separation less the cost of its two cuts, which is the potential's less what the bare slabs gain in DFT.", "check_against_measurements": {"summary": "The works were compared with published values for 30 pairs. The 6 pairs of solid elements, whose values rest on estimated surface energies, were 0.27 J/m² off (root mean square), but the 24 of a metal on a carbide, nitride or boride, mostly measured as liquid drops and then raised by 28% (the median by which the solid metals' calculated surface energies exceed their liquids' measured surface tensions), were 1.3 J/m² too high on average, and their differences hardly beat predicting none (1.15 against 1.26 J/m²). The work functions of 41 faces, nearly all of elements, were 0.31 eV off, and 0.11 eV too low on average. Works between other compounds, and the distance, are unchecked. About a fifth of the library was added after this comparison: most of its magnets, ordered alloys and semimetals, every crystal of over 24 atoms, and those with Pr, Nd or a noble gas.", "properties": {"work of separation": {"bar": "missed, with an error in a change of 1.18 J/m², against a bar of 0.45 and 1.44 for predicting no change", "least_change_taken_as_resolved": "1.45 J/m²"}, "contact potential": {"bar": "missed, with an error in a change of 0.41 eV, against a bar of 0.30 and 0.82 for predicting no change", "least_change_taken_as_resolved": "0.45 eV"}}}, "warnings": ["Nothing tests how far the two crystals would react in time, or whether this interface could be grown. Other faces, endings or oxygen contents can give very different values."], "caution": "Some of these results are doubtful; see the notes after them.", "substrate": {"formula": "Ta5Si3", "space_group": "I4/mcm", "lattice_lengths_A": [9.935, 9.935, 5.081], "face": "(110)", "cells_in_the_ending": 1, "outer_planes_before_relaxing": "Ta₂, Ta₂Si at 1.0 Å, Si₂ at 2.1 Å", "on_the_relaxed_bare_face": "each element's outermost atom lies at a depth of 0.0 Å for Ta and 0.6 Å for Si", "bare_work_function_eV": 4.24}, "film": {"formula": "HgIn", "space_group": "R-3m", "lattice_lengths_A": [3.67, 3.67, 12.975], "face": "(01-12)", "cells_in_the_ending": 1, "outer_planes_before_relaxing": "HgIn, HgIn at 2.9 Å", "on_the_relaxed_bare_face": "each element's outermost atom lies at a depth of 0.0 Å for Hg and 0.2 Å for In", "note": "The lattice lengths are the unstrained crystal's, and the bare levels the strained film's.", "bare_work_function_eV": 4.0}, "fit": "4 cells of HgIn(01-12) on 2 of Ta₅Si₃(110), with [2-1-10] along [1-1-1], in 71.4 Å² and 104 atoms; the film is strained by +2.4% and −1.4% in the plane and −0.2% along its normal", "values": {"work_of_separation_J_per_m2": 2.49, "shortest_distance_across_A": 2.66, "contact_potential_eV": -0.24}, "standard_errors": {}, "definitions": {"work_of_separation_J_per_m2": "The energy to part the interface into two relaxed slabs, with the film still strained.", "shortest_distance_across_A": "The shortest distance between an atom of the substrate and one of the film.", "contact_potential_eV": "The film's work function less the substrate's, on the bare faces that join."}, "search": ["the learned potential PET-MAD, with D3's dispersion, relaxed 30 placings of 3 pairs of endings, and has a work of separation of 2.56 J/m² for this one", "Ta₅Si₃ ends, before relaxing and in one cell of its face, in Ta₂, Ta₂Si at 1.0 Å, Si₂ at 2.1 Å", "HgIn ends, before relaxing and in one cell of its face, in HgIn, HgIn at 2.9 Å"], "other_endings": ["in the same DFT with Ta₅Si₃ ending in Ta₂Si, Ta₂ at 1.1 Å, Ta₂Si₂ at 2.5 Å, which ranks 0.11 J/m² behind: contact potential −0.09 eV and work of separation 2.37 J/m², with a bare work function of 4.09 eV for Ta₅Si₃ and In–Si nearest across (its joined cell's furthest atom, of In, moved 1.19 Å; less sure, for a slab that may have changed form)", "in the same DFT with Ta₅Si₃ ending in Si₂, Ta₂Si at 1.1 Å, Ta₂ at 2.1 Å, which ranks 0.91 J/m² behind: contact potential −0.95 eV and work of separation 1.56 J/m², with a bare work function of 4.95 eV for Ta₅Si₃ and Hg–Si nearest across (its joined cell's furthest atom, of Hg, moved 0.89 Å; less sure, for a slab that may have changed form)"], "bonding": "shortest distance across 2.66 Å (Hg–Si, the film's atom first); contacts within 1.17 times their covalent radii and 0.7 Å of both atoms' shortest: Hg–Si 2.8 per nm² at 2.66–2.72 Å, In–Si 1.4 per nm² at 2.71 Å, Hg–Ta 15.4 per nm² at 2.89–3.47 Å, In–Ta 22.4 per nm² at 2.90–3.54 Å", "structure": {"cell_A": [[-2.54, 7.025, 0.0], [-10.161, 0.0, 0.0], [0.0, 0.0, 40.32]], "symbols": "Ta Ta Si Si Ta Ta Si Ta Ta Si Si Ta Ta Si Ta Ta Ta Ta Si Si Ta Ta Si Ta Ta Si Si Ta Ta Si Ta Ta Ta Ta Si Si Ta Ta Si Ta Ta Si Si Ta Ta Si Ta Ta Ta Ta Si Si Ta Ta Si Ta Ta Si Si Ta Ta Si Ta Ta Hg In Hg In Hg In Hg In Hg In Hg In Hg In Hg In Hg In Hg In Hg In Hg In Hg In Hg In Hg In Hg In Hg In Hg In Hg In Hg In", "substrate_atoms": 64, "positions_from_the_learned_potential_A": [[-8.89, 3.51, 7.31], [-11.43, 3.51, 7.32], [-10.16, 5.8, 7.18], [-10.16, 1.23, 7.19], [-2.54, 6.0, 8.51], [-2.54, 1.03, 8.52], [-2.55, 3.52, 9.54], [-10.16, 2.09, 9.73], [-10.16, 4.94, 9.73], [-1.27, 0.0, 10.64], [-6.35, 7.02, 10.64], [-2.54, 4.96, 11.71], [-2.54, 2.06, 11.7], [-10.16, 3.51, 11.87], [-10.16, 1.02, 12.75], [-10.16, 6.01, 12.75], [-1.27, 3.51, 14.19], [-8.89, 3.51, 14.19], [-2.54, 5.84, 14.19], [-2.54, 1.19, 14.19], [-10.15, 6.01, 15.63], [-10.15, 1.03, 15.6], [-10.17, 3.52, 16.5], [-2.54, 2.08, 16.7], [-2.53, 4.94, 16.71], [-6.36, 7.0, 17.68], [-3.81, 7.02, 17.63], [-10.2, 4.99, 18.68], [-10.19, 2.06, 18.69], [-2.55, 3.51, 18.99], [-2.5, 0.88, 19.67], [-2.56, 6.14, 19.68], [-3.81, 3.51, 7.31], [-6.35, 3.51, 7.32], [-5.08, 5.8, 7.18], [-5.08, 1.23, 7.19], [-7.62, 6.0, 8.51], [-7.62, 1.03, 8.52], [-7.63, 3.52, 9.54], [-5.08, 2.09, 9.73], [-5.08, 4.94, 9.73], [-6.35, 0.0, 10.64], [-11.43, 7.02, 10.64], [-7.62, 4.96, 11.71], [-7.62, 2.06, 11.7], [-5.08, 3.51, 11.87], [-5.08, 1.02, 12.75], [-5.08, 6.01, 12.75], [-6.35, 3.51, 14.19], [-3.81, 3.51, 14.19], [-7.62, 5.84, 14.19], [-7.62, 1.19, 14.19], [-5.09, 5.99, 15.61], [-5.09, 1.02, 15.63], [-5.08, 3.51, 16.51], [-7.62, 2.08, 16.69], [-7.63, 4.95, 16.69], [-8.88, 0.03, 17.67], [-6.35, 0.0, 17.72], [-5.05, 4.97, 18.7], [-5.04, 2.05, 18.7], [-7.5, 3.52, 18.85], [-7.64, 0.94, 19.78], [-7.62, 6.1, 19.81], [-10.28, 4.61, 33.14], [-1.7, 1.97, 32.78], [-3.14, 1.15, 30.18], [-1.52, 3.8, 30.08], [-2.58, 3.35, 27.35], [-9.89, 2.47, 27.35], [-10.45, 3.05, 24.35], [-3.18, 2.47, 24.37], [-2.48, 3.62, 21.67], [-10.45, 1.24, 21.71], [-9.01, 1.1, 33.14], [-2.97, 5.48, 32.78], [-4.41, 4.66, 30.18], [-0.25, 0.29, 30.08], [-3.86, 6.87, 27.35], [-11.16, 5.99, 27.35], [-11.18, 5.91, 24.49], [-1.14, 0.18, 24.4], [-4.71, 5.85, 21.71], [-10.59, 5.79, 21.68], [-4.56, 2.85, 33.14], [-6.15, 0.22, 32.78], [-10.12, 6.42, 30.18], [-5.97, 2.05, 30.08], [-7.03, 1.6, 27.35], [-4.17, 0.72, 27.35], [-5.53, 0.64, 24.82], [-7.66, 3.33, 24.99], [-7.54, 1.44, 22.85], [-4.46, 1.17, 21.83], [-5.83, 6.37, 33.14], [-7.42, 3.73, 32.78], [-8.85, 2.9, 30.18], [-7.24, 5.56, 30.08], [-8.3, 5.11, 27.35], [-5.44, 4.23, 27.35], [-5.05, 4.65, 24.38], [-7.73, 5.47, 22.94], [-9.01, 3.54, 21.01], [-6.05, 3.45, 21.14]], "relaxed_positions_A": [[-8.89, 3.51, 7.31], [-11.43, 3.51, 7.32], [-10.16, 5.8, 7.18], [-10.16, 1.23, 7.19], [-2.54, 6.0, 8.51], [-2.54, 1.03, 8.52], [-2.55, 3.52, 9.54], [-10.16, 2.09, 9.73], [-10.16, 4.94, 9.73], [-1.27, 0.0, 10.64], [-6.35, 7.02, 10.64], [-2.54, 4.96, 11.71], [-2.54, 2.06, 11.7], [-10.16, 3.51, 11.87], [-10.16, 1.02, 12.75], [-10.16, 6.01, 12.75], [-1.27, 3.51, 14.19], [-8.89, 3.51, 14.19], [-2.54, 5.84, 14.19], [-2.54, 1.19, 14.19], [-10.16, 6.01, 15.65], [-10.15, 1.02, 15.63], [-10.17, 3.51, 16.52], [-2.56, 2.07, 16.72], [-2.51, 4.95, 16.72], [-6.35, 7.0, 17.71], [-3.8, 7.02, 17.65], [-10.18, 4.98, 18.68], [-10.2, 2.07, 18.7], [-2.53, 3.51, 18.98], [-2.5, 0.91, 19.7], [-2.55, 6.1, 19.7], [-3.81, 3.51, 7.31], [-6.35, 3.51, 7.32], [-5.08, 5.8, 7.18], [-5.08, 1.23, 7.19], [-7.62, 6.0, 8.51], [-7.62, 1.03, 8.52], [-7.63, 3.52, 9.54], [-5.08, 2.09, 9.73], [-5.08, 4.94, 9.73], [-6.35, 0.0, 10.64], [-11.43, 7.02, 10.64], [-7.62, 4.96, 11.71], [-7.62, 2.06, 11.7], [-5.08, 3.51, 11.87], [-5.08, 1.02, 12.75], [-5.08, 6.01, 12.75], [-6.35, 3.51, 14.19], [-3.81, 3.51, 14.19], [-7.62, 5.84, 14.19], [-7.62, 1.19, 14.19], [-5.09, 6.0, 15.63], [-5.08, 1.01, 15.65], [-5.07, 3.51, 16.52], [-7.62, 2.06, 16.71], [-7.62, 4.97, 16.71], [-8.88, 0.02, 17.7], [-6.35, 0.01, 17.74], [-5.04, 4.95, 18.68], [-5.04, 2.06, 18.71], [-7.53, 3.52, 18.84], [-7.63, 0.98, 19.8], [-7.61, 6.07, 19.81], [-10.21, 4.69, 33.17], [-1.63, 2.05, 32.81], [-3.07, 1.23, 30.21], [-1.45, 3.89, 30.11], [-2.51, 3.43, 27.38], [-9.82, 2.56, 27.38], [-10.42, 2.98, 24.27], [-3.22, 2.5, 24.49], [-2.56, 3.61, 21.7], [-10.48, 1.26, 21.69], [-8.94, 1.18, 33.17], [-2.9, 5.57, 32.81], [-4.34, 4.74, 30.21], [-0.18, 0.37, 30.11], [-3.78, 6.95, 27.38], [-11.09, 6.07, 27.38], [-11.21, 5.77, 24.51], [-1.09, 0.14, 24.48], [-4.72, 5.89, 21.71], [-10.61, 5.78, 21.67], [-4.49, 2.94, 33.17], [-6.08, 0.3, 32.81], [-10.05, 6.5, 30.21], [-5.9, 2.13, 30.11], [-6.96, 1.68, 27.38], [-4.1, 0.8, 27.38], [-5.57, 0.6, 24.86], [-7.64, 3.32, 25.03], [-7.57, 1.42, 22.85], [-4.51, 1.19, 21.78], [-5.76, 6.45, 33.17], [-7.35, 3.81, 32.81], [-8.78, 2.99, 30.21], [-7.17, 5.64, 30.11], [-8.23, 5.19, 27.38], [-5.37, 4.31, 27.38], [-5.12, 4.7, 24.4], [-7.73, 5.51, 22.95], [-9.03, 3.55, 21.04], [-6.06, 3.5, 21.12]], "largest_force_eV_per_A": 0.023}, "notes_on_the_results": {"warnings": ["The joined cell has rearranged, moving an atom of In in HgIn by 2.4 Å, and another search could end elsewhere.", "In the joined cell, through much of the slab of HgIn, some distances between neighbours have changed by about 0.5 Å beyond any strain, so it may no longer have the structure that is named."]}, "run_times": ["structure search with the learned potential PET-MAD and D3 (104 atoms): 224 s on 16 vCPUs (AMD EPYC).", "r²SCAN+rVV10 relaxation of a slab in our DFT code, 7 runs (40 to 104 atoms): 29 to 205 s each on 16 vCPUs (AMD EPYC, Intel Xeon).", "r²SCAN+rVV10 single point of a slab in our DFT code, 7 runs (40 to 104 atoms): 49 to 251 s each on 16 vCPUs (AMD EPYC)."]}